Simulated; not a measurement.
{"formula": "Rb2NaSbCl6", "space_group": "P2_1/c", "property": "Bader charges", "method": {"name": "r²SCAN+rVV10, with Bader's analysis of the density", "program": "our DFT code", "known_error": "In our tests on over 100 crystals, our DFT code's and VASP's mean charges of an element differed by 0.01 e in the median, and by about 0.3 e at most, in perchlorates, where our DFT code's match a calculation with all the electrons."}, "notes": ["A Bader charge is not an oxidation state: in a salt it's usually smaller, and in an alloy it also counts how the atoms share the space.", "Our own script averages the atoms' charges, and gives any maximum of the density on a bond between two like atoms of a non-metal or metalloid to those atoms.", "The values leave out spin–orbit coupling.", "The remaining notes are on the crystal's structure and ground state.", "The gap of a halide in r²SCAN+rVV10 is typically 25 to 35% too narrow, by our tests.", "With spin–orbit coupling a gap in r²SCAN+rVV10 is usually too narrow, so it needn't be nearer the real one than the gap without."], "structure": {"cell": {"a": 7.288, "b": 7.558, "c": 12.796, "beta": 124.46}, "sites": [["Rb", "4e", 0.2321, 0.0612, 0.7501], ["Na", "2a", 0, 0, 0], ["Sb", "2d", 0.5, 0, 0.5], ["Cl", "4e", 0.1665, 0.1969, 0.4631], ["Cl", "4e", 0.2706, 0.7071, 0.4651], ["Cl", "4e", 0.3243, 0.0077, 0.2537]], "relaxed_in": "r²SCAN+rVV10", "starting_structure": "a calculated one from the Alexandria database"}, "values": {"mean_charges_e": {"Rb": 0.88, "Na": 0.88, "Sb": 1.71, "Cl": -0.72}, "mean_basin_volumes_Å3": {"Rb": 28.5, "Na": 8.9, "Sb": 18.1, "Cl": 34.4}}, "ground_state": {"method": "r²SCAN+rVV10", "program": "our DFT code", "energy_above_hull_meV_per_atom": 9, "magnetic_order": "none"}, "run_times": {"this_property": ["Our DFT code, r²SCAN+rVV10 single point with Bader charges (20 atoms, 72 k-points): 73 s on 16 vCPUs (Intel Xeon)."]}}